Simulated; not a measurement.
{"material": "amorphous Si₂₆As₂₂Ge₈Se₄₄", "family": "infrared chalcogenide glasses", "design": {"base": "Se", "second": "Si", "second_percent": 26, "third": "Ge", "third_percent": 8, "fourth": "As", "fourth_percent": 22}, "nominal_atomic_percent": {"As": 22.0, "Ge": 8.0, "Se": 44.0, "Si": 26.0}, "method": "One cell of this glass, which learned potentials quenched from the melt and DFT then relaxed. One cell's values scatter about the glass's. The melts were cooled under a load, which was chosen to bring six trial glasses near their measured densities. So fast a quench leaves more disorder than a real glass has, and the composition may really crystallise or unmix. VASP then calculated the cells in r²SCAN+rVV10 at one k-point, without spin. A cell counts as relaxed if no force is over 0.15 eV/Å. A learned potential proposes how the ions follow a strain or a field, and directions in which it slides are pinned. That can leave one cell's modulus a fifth too high. The moduli are Voigt's averages, an upper bound. Neighbours are counted within 0.4 Å of the sum of their covalent radii but not across four-membered rings, and their means are over the atoms. The mean bond length averages each kind of bond's median. The formation energy is from the elements' crystals and molecules, whose runs had their own cutoff and k-meshes, with no correction. The electrons' responses are plain r²SCAN's. The spectrum is of independent electrons on a finer mesh, with the empty bands raised by HSE06's shift. Tauc's line is fitted where α is 100,000 to 400,000 per cm. The index is at 1550 nm, from that spectrum alone. The index leaves out the defects' absorption, below the Tauc gap or under 0.25 eV in r²SCAN. A nearly gapless cell's index can be a fifth from the others'.", "check_against_measurements": {"summary": "Against measurements on chalcogenide films and glasses, this method's mean error, and its root-mean-square error in a change, were: density 3% low and 4% (32 cases, and 1 with no value); Young's modulus 14% low and 20% (32 cases); index 7% high and 11% (18 cases); dielectric constant κ 4% high and 24% (8 cases, and 2 with no value); Tauc gap 22% low and 29% (27 cases). Over amorphous materials of all sorts, they were 1% high and 2% for 50 bond lengths, and 1% high and 13% for 53 coordination numbers. Between like materials the Tauc gap did no better than predicting no change. There were too few cases to judge dielectric constant κ. No formation energy or thermal conductivity was compared.", "properties": {"density": {"bar": "met", "least_change_taken_as_resolved": "10%"}, "Young's modulus": {"bar": "missed, with an error in a change of 20%, against a bar of 13% and 44% for predicting no change", "least_change_taken_as_resolved": "22%"}, "refractive index": {"bar": "missed, with an error in a change of 11%, against a bar of 3.5% and 22% for predicting no change", "least_change_taken_as_resolved": "13%"}, "mean bond length": {"bar": "missed, with an error in a change of 2.7% among films, against a bar of 2% and 22% for predicting no change", "least_change_taken_as_resolved": "4%"}, "mean coordination number": {"bar": "missed, with an error in a change of 13% (15% among films), against a bar of 10% and 69% for predicting no change", "least_change_taken_as_resolved": "17%"}}, "failed": {"Tauc gap, between like materials": "an error in a change of 29%, against a bar of 9% and 24% for predicting no change"}}, "atoms_in_the_cell": {"As": 22, "Ge": 8, "Se": 44, "Si": 26}, "density_g_per_cm3": 3.855, "youngs_modulus_gpa": 24.812, "mean_coordination": 2.9, "mean_bond_length_angstrom": 2.37, "formation_energy_ev_per_atom": -0.208, "static_dielectric_constant": 8.73, "refractive_index": 2.679, "tauc_gap_ev": 1.513, "bulk_modulus_gpa": 18.042, "shear_modulus_gpa": 9.762, "electronic_dielectric_constant": 6.831, "hse06_gap_between_levels_at_gamma_ev": 1.582, "failures": [], "structure_from_the_learned_potential": {"cubic_cell_side_angstrom": 13.976, "positions_angstrom": {"As": [[3.967, 0.551, 3.182], [6.406, 12.903, 8.654], [1.717, 2.927, 12.259], [6.231, 11.916, 2.45], [5.412, 13.935, 1.239], [10.338, 12.808, 3.913], [9.984, 10.545, 4.825], [2.662, 2.377, 2.074], [12.726, 7.659, 5.935], [1.426, 11.563, 10.868], [1.286, 1.322, 10.395], [2.101, 1.189, 13.972], [13.462, 10.664, 3.419], [13.319, 7.388, 3.522], [11.704, 7.471, 13.636], [0.994, 7.729, 9.967], [13.893, 13.438, 11.31], [5.917, 9.347, 12.928], [12.506, 2.412, 12.883], [3.765, 0.928, 10.014], [2.753, 12.462, 2.593], [11.065, 12.49, 1.572]], "Ge": [[3.341, 12.981, 0.268], [7.85, 7.872, 12.523], [12.316, 10.056, 5.553], [12.22, 10.172, 1.247], [12.632, 2.2, 6.953], [7.209, 10.94, 0.412], [3.512, 11.474, 12.261], [13.78, 0.417, 13.596]], "Se": [[7.119, 0.154, 5.211], [4.354, 9.632, 9.412], [4.196, 3.654, 5.016], [0.621, 13.625, 5.312], [12.58, 8.172, 9.848], [8.538, 8.132, 6.735], [2.903, 12.625, 7.645], [2.76, 6.368, 7.186], [10.731, 5.466, 7.835], [10.352, 13.921, 10.934], [0.426, 11.002, 0.421], [4.45, 4.762, 10.142], [8.568, 1.179, 2.063], [0.685, 5.341, 10.157], [13.391, 10.95, 7.515], [7.741, 11.297, 9.836], [7.546, 5.895, 13.781], [5.454, 2.676, 13.096], [5.818, 7.216, 4.473], [10.26, 4.305, 1.482], [0.448, 4.083, 4.86], [7.274, 4.469, 6.497], [2.031, 2.94, 7.749], [11.0, 5.791, 12.009], [8.92, 9.576, 1.416], [0.038, 4.771, 1.005], [4.833, 13.374, 11.485], [2.314, 9.806, 5.463], [1.635, 8.086, 12.275], [7.475, 7.66, 10.196], [8.679, 2.248, 8.643], [10.589, 2.74, 5.47], [11.719, 13.973, 7.662], [8.076, 12.707, 13.039], [6.154, 4.057, 2.319], [8.802, 2.936, 12.216], [9.379, 11.519, 6.911], [5.732, 10.611, 5.941], [10.603, 10.557, 12.037], [2.774, 8.506, 2.177], [12.554, 1.872, 2.854], [3.415, 5.589, 0.247], [12.214, 3.006, 9.376], [9.58, 6.188, 4.099]], "Si": [[2.913, 6.206, 2.407], [4.397, 3.622, 0.91], [12.972, 13.885, 1.791], [4.783, 11.311, 7.91], [10.423, 6.913, 6.098], [0.517, 12.796, 3.207], [9.493, 4.782, 13.359], [9.4, 3.737, 7.058], [7.254, 12.239, 6.519], [3.927, 2.894, 11.394], [4.795, 5.364, 3.63], [0.431, 10.037, 12.348], [2.52, 4.856, 8.907], [10.385, 1.367, 12.702], [6.357, 9.629, 10.554], [1.262, 11.646, 6.383], [2.353, 4.418, 6.062], [1.102, 8.977, 3.678], [0.714, 5.493, 3.08], [12.267, 3.299, 1.08], [7.744, 6.42, 5.44], [12.338, 9.064, 11.916], [9.802, 8.883, 13.396], [9.476, 13.908, 0.39], [8.07, 13.28, 3.31], [10.746, 1.347, 9.143]]}}, "structure_relaxed_by_dft": {"cubic_cell_side_angstrom": 14.047, "positions_angstrom": {"As": [[3.991, 0.584, 3.137], [6.403, 12.975, 8.738], [1.693, 2.959, 12.301], [6.23, 11.96, 2.435], [5.411, 13.976, 1.187], [10.363, 12.909, 3.943], [10.035, 10.619, 4.818], [2.614, 2.354, 2.027], [12.806, 7.702, 5.957], [1.444, 11.663, 10.928], [1.305, 1.332, 10.426], [2.104, 1.184, 13.98], [13.527, 10.728, 3.432], [13.35, 7.417, 3.531], [11.788, 7.578, 13.741], [0.989, 7.777, 10.032], [13.961, 13.531, 11.348], [5.96, 9.406, 13.023], [12.547, 2.421, 12.995], [3.794, 0.934, 10.058], [2.777, 12.536, 2.643], [11.104, 12.574, 1.6]], "Ge": [[3.288, 12.977, 0.269], [7.901, 7.925, 12.634], [12.381, 10.113, 5.559], [12.269, 10.234, 1.274], [12.733, 2.131, 6.969], [7.253, 11.024, 0.402], [3.589, 11.522, 12.277], [13.847, 0.416, 13.672]], "Se": [[7.108, 0.095, 5.247], [4.364, 9.681, 9.507], [4.174, 3.697, 5.043], [0.578, 13.665, 5.359], [12.628, 8.207, 9.935], [8.591, 8.172, 6.713], [2.919, 12.653, 7.669], [2.765, 6.413, 7.257], [10.829, 5.491, 7.858], [10.385, 14.03, 11.005], [0.415, 11.055, 0.43], [4.457, 4.798, 10.234], [8.546, 1.163, 2.083], [0.689, 5.379, 10.203], [13.495, 10.952, 7.537], [7.76, 11.317, 9.858], [7.65, 5.949, 13.916], [5.456, 2.742, 13.143], [5.897, 7.213, 4.42], [10.319, 4.287, 1.515], [0.416, 4.158, 4.943], [7.373, 4.476, 6.465], [2.072, 2.965, 7.809], [11.077, 5.871, 12.103], [8.977, 9.674, 1.403], [0.049, 4.765, 1.051], [4.893, 13.457, 11.546], [2.333, 9.865, 5.408], [1.614, 8.164, 12.343], [7.549, 7.719, 10.287], [8.799, 2.295, 8.696], [10.673, 2.731, 5.482], [11.817, 14.0, 7.749], [8.14, 12.784, 13.09], [6.112, 4.018, 2.318], [8.907, 3.018, 12.264], [9.412, 11.602, 6.913], [5.766, 10.588, 6.048], [10.656, 10.628, 12.081], [2.718, 8.531, 2.147], [12.615, 1.852, 2.901], [3.428, 5.621, 0.255], [12.371, 2.988, 9.402], [9.696, 6.228, 4.102]], "Si": [[2.896, 6.234, 2.411], [4.354, 3.614, 0.898], [13.038, 13.951, 1.808], [4.804, 11.345, 7.989], [10.496, 6.943, 6.126], [0.532, 12.862, 3.233], [9.595, 4.834, 13.462], [9.501, 3.748, 7.064], [7.254, 12.268, 6.582], [3.914, 2.898, 11.444], [4.792, 5.375, 3.627], [0.434, 10.142, 12.399], [2.547, 4.888, 8.972], [10.423, 1.399, 12.786], [6.391, 9.662, 10.63], [1.276, 11.676, 6.393], [2.347, 4.462, 6.121], [1.069, 9.017, 3.674], [0.707, 5.524, 3.131], [12.331, 3.292, 1.123], [7.826, 6.437, 5.415], [12.411, 9.152, 11.987], [9.865, 8.952, 13.461], [9.511, 13.996, 0.401], [8.061, 13.324, 3.324], [10.855, 1.36, 9.196]]}}, "run_times": ["melt and quench on a learned NEP in LAMMPS, and an anneal on PET-MAD-S 1.6, 6 runs (100 atoms): 1,468 to 1,532 s each on 4 vCPUs (AMD EPYC).", "r²SCAN+rVV10 relaxation in VASP, 6 runs (100 atoms): 403 to 1,152 s each on 16 vCPUs (AMD EPYC, Intel Xeon).", "r²SCAN response to a field in VASP, 4 runs (100 atoms): 1,192 to 3,865 s each on 16 vCPUs (AMD EPYC, Intel Xeon).", "r²SCAN+rVV10 force constants in VASP, 4 runs (100 atoms): 339 to 771 s each on 16 vCPUs (AMD EPYC, Intel Xeon).", "r²SCAN+rVV10 elastic constants in VASP, 6 runs (100 atoms): 586 to 2,527 s each on 16 vCPUs (AMD EPYC, Intel Xeon).", "HSE06 levels in VASP, 4 runs (100 atoms): 161 to 243 s each on 16 vCPUs (AMD EPYC).", "r²SCAN optical spectrum in VASP, 4 runs (100 atoms): 735 to 947 s each on 16 vCPUs (AMD EPYC)."]}